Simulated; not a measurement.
{"formula": "BaNdZn3GaO7", "space_group": "P6_3mc", "property": "electronic permittivity and Born charges", "method": {"name": "HSE06 perturbation theory, with the ions held, on the structure from r²SCAN", "program": "our DFT code", "known_error": "In our tests of HSE06 on 19 crystals without moments, the electronic permittivity was typically 2% from the measured one, and at worst 35% too low, but no tested crystal had 4f in the core."}, "notes": ["The indices and the reflectance, at normal incidence, hold well below the gap and above the vibrations, and the polarisability is by Clausius and Mossotti's relation. A single permittivity is a mean over directions, and the single index and the reflectance follow from the mean electronic permittivity. The principal indices are listed lowest first, and the birefringence is their spread.", "Tensors have x along a and y in the plane of a and b, and a Born tensor is that of the atom at its site's listed position, with a row for each direction of the field. An element's sites are numbered in the structure's order.", "The remaining notes are on the crystal's structure and ground state.", "Nd is calculated as trivalent, with its 4f electrons held in the core, so their moment and levels are left out. Its PAW file is pslibrary's, regenerated with an added f projector that was set by agreement with VASP.", "The gap in r²SCAN is usually too narrow, but the 4f levels that are left out, above all Pr's and Tb's, can really lie inside a wide gap, and make the real one narrower still."], "caution": "Some of these results are doubtful; see the notes after them.", "structure": {"cell": {"a": 6.419, "c": 10.514}, "sites": [["Ba", "2b", "1/3", "2/3", 0], ["Nd", "2b", "1/3", "2/3", 0.3438], ["Zn", "6c", 0.1692, 0.8308, 0.6562], ["Ga", "2a", 0, 0, 0.4068], ["O", "2a", 0, 0, 0.2282], ["O", "6c", 0.1549, 0.8451, 0.4673], ["O", "6c", 0.4945, 0.5055, 0.199]], "relaxed_in": "r²SCAN", "starting_structure": "a calculated one from the Open Quantum Materials Database"}, "values": {"electronic_permittivity": 3.55, "refractive_index": 1.88, "principal_refractive_indices": [1.881, 1.881, 1.888], "birefringence": 0.008, "reflectance_below_the_gap": 0.094, "electronic_polarisability_Å3_per_formula_unit": 20.6, "electronic_permittivity_tensor": [[3.54, 0, 0], [0, 3.54, 0], [0, 0, 3.57]], "born_charges_e": [{"site": "Ba", "mean": 2.67, "tensor": [[2.65, 0, 0], [0, 2.65, 0], [0, 0, 2.73]]}, {"site": "Nd", "mean": 4.01, "tensor": [[3.92, 0, 0], [0, 3.92, 0], [0, 0, 4.21]]}, {"site": "Zn", "mean": 2.03, "tensor": [[2.03, 0.1, 0], [0.1, 2.14, 0], [-0.03, 0.02, 1.91]]}, {"site": "Ga", "mean": 2.71, "tensor": [[2.64, 0, 0], [0, 2.64, 0], [0, 0, 2.83]]}, {"site": "O1", "mean": -2.15, "tensor": [[-2.04, 0, 0], [0, -2.04, 0], [0, 0, -2.37]]}, {"site": "O2", "mean": -2.21, "tensor": [[-2.39, 0.41, 0.1], [0.41, -1.92, -0.05], [0.14, -0.08, -2.32]]}, {"site": "O3", "mean": -2.23, "tensor": [[-2.4, 0.13, 0.32], [0.13, -2.25, -0.18], [0.3, -0.17, -2.06]]}]}, "ground_state": {"method": "r²SCAN", "program": "our DFT code", "energy_above_hull_meV_per_atom": 5, "magnetic_order_without_4f_moments": "none"}, "notes_on_the_results": {"notes": ["The structure's stability wasn't tested in HSE06. In r²SCAN a vibration at Γ is imaginary, at 95i cm⁻¹."]}, "run_times": {"this_property": ["Our DFT code, HSE06 single point (26 atoms, 18 k-points): 1.9 min on 16 vCPUs (Intel Xeon).", "Our DFT code, HSE06 DFPT permittivity and Born charges with their ground state (26 atoms, 18 k-points): 6.0 min on 32 vCPUs (Intel Xeon).", "Together these used 3.7 vCPU-hours."]}}